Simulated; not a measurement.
{"formula": "TiV(PO4)2", "space_group": "P1", "property": "orbital make-up of the electronic states", "method": {"name": "r²SCAN+U (U = 1.4 eV on Ti and 1 eV on V), with Löwdin's projections of the states", "program": "our DFT code", "known_error": "In our tests on eleven compounds of Cr to Ni, VASP's U, which acts on other orbitals than our DFT code's, gave the d states 1 to 9 points more of the valence edge, in one made the lowest empty state another band's, and moved the d states' centre up by up to 0.4 eV and the anion's p down by up to 0.6 in the five where those were compared, while another choice of orbitals often changes a share by 10 to 60% of itself."}, "notes": ["Our DFT code projects the states on free atoms' orbitals, made orthogonal by Löwdin's method, and our own script averages over energy, so counts and shares are approximate.", "A shell's centre is the mean energy of the middle 80% of its filled states, over all its element's atoms, and its marks are the means around their 10% and 90% points. Its count includes its share of the bonds, so a formally empty shell has one too.", "What a shell has below the lowest energy that is counted, as in the 2s bands of N, O and F, is left out, so its count can be short.", "Energies are from the valence-band top, and states are counted down to −12 eV. A shell may have gaps between its marks, so its centre is a mean and needn't be a level. Weight in a distant band can pull a mark far out, and the centre too.", "The U lowers the filled states of the shell that it acts on and raises the empty ones, so these figures depend on its size.", "The shares of the highest filled and the lowest empty state are means over any states that are degenerate with them. Those within 0.3 eV can differ, since a flatter band nearby can outweigh that state.", "The rest of the states lies in shells that aren't named, such as most elements' outer s, or in no orbital, as between the atoms. Most metals' empty p shells aren't projected on, so their neighbours' counts and shares take in part of that weight.", "The remaining notes are on the crystal's structure and ground state.", "In our tests on oxides, the gap in r²SCAN with a U missed measured ones by 0.5 eV on average, and was about as often too wide as too narrow.", "r²SCAN+U can choose the wrong magnetic order, or give one to a crystal that really has none.", "With a U, an order of the d orbitals can distort a crystal far more than it really does."], "caution": "The crystal's structure or ground state is in some doubt; see the notes after the results.", "values": {"filled_shells": {"Ti 3d": {"electrons_per_atom": 2.0, "centre_eV": -5.61, "lower_mark_eV": -9.5, "upper_mark_eV": -0.4}, "V 3d": {"electrons_per_atom": 3.3, "centre_eV": -1.69, "lower_mark_eV": -6.8, "upper_mark_eV": -0.2}, "P 3p": {"electrons_per_atom": 1.0, "centre_eV": -7.77, "lower_mark_eV": -8.9, "upper_mark_eV": -5.0}, "O 2p": {"electrons_per_atom": 5.0, "centre_eV": -5.51, "lower_mark_eV": -9.0, "upper_mark_eV": -3.2}}, "shares_within_0.3_eV_of_the_valence_band_top_percent": {"V 3d": 61, "Ti 3d": 28, "O 2p": 8, "P 3p": 1, "the rest": 2}, "shares_within_0.3_eV_of_the_conduction_band_bottom_percent": {"Ti 3d": 73, "O 2p": 12, "V 3d": 10, "P 3p": 2, "the rest": 4}, "shares_of_the_highest_filled_state_percent": {"Ti 3d": 83, "O 2p": 10, "V 3d": 2, "P 3p": 1, "the rest": 4}, "shares_of_the_lowest_empty_state_percent": {"Ti 3d": 45, "V 3d": 40, "O 2p": 9, "P 3p": 3, "the rest": 3}, "other_spins_edge_below_the_valence_band_top_eV": 0.21, "other_spins_edge_above_the_conduction_band_bottom_eV": 0.13, "top_and_bottom_have_opposite_spins": false}, "structure": {"cell": {"a": 8.48, "b": 8.491, "c": 8.504, "alpha": 60.74, "beta": 60.89, "gamma": 60.86}, "sites": [["Ti", "1a", 0, 0, 0], ["Ti", "1a", 0.2125, 0.2138, 0.2124], ["Ti", "1a", 0.7085, 0.7093, 0.7087], ["V", "1a", 0.3535, 0.3537, 0.3524], ["V", "1a", 0.4955, 0.4934, 0.4932], ["V", "1a", 0.8545, 0.8544, 0.8542], ["P", "1a", 0.1049, 0.8109, 0.4009], ["P", "1a", 0.3084, 0.6076, 0.8925], ["P", "1a", 0.4011, 0.1051, 0.8105], ["P", "1a", 0.6066, 0.8928, 0.3087], ["P", "1a", 0.8102, 0.401, 0.1034], ["P", "1a", 0.8927, 0.3095, 0.6066], ["O", "1a", 0.0343, 0.8645, 0.2394], ["O", "1a", 0.0871, 0.303, 0.4482], ["O", "1a", 0.1121, 0.7696, 0.9168], ["O", "1a", 0.1683, 0.9654, 0.3676], ["O", "1a", 0.2397, 0.0351, 0.8624], ["O", "1a", 0.2632, 0.616, 0.4068], ["O", "1a", 0.3018, 0.4489, 0.0876], ["O", "1a", 0.3422, 0.5482, 0.7364], ["O", "1a", 0.3682, 0.1678, 0.9648], ["O", "1a", 0.4081, 0.2636, 0.6151], ["O", "1a", 0.4481, 0.0874, 0.3021], ["O", "1a", 0.4682, 0.6795, 0.8425], ["O", "1a", 0.5463, 0.7358, 0.3423], ["O", "1a", 0.5967, 0.9427, 0.7886], ["O", "1a", 0.6155, 0.4066, 0.2601], ["O", "1a", 0.6788, 0.8417, 0.468], ["O", "1a", 0.7369, 0.3446, 0.5434], ["O", "1a", 0.7686, 0.9157, 0.1131], ["O", "1a", 0.7901, 0.5967, 0.9405], ["O", "1a", 0.8416, 0.4689, 0.6782], ["O", "1a", 0.8644, 0.2401, 0.0321], ["O", "1a", 0.9142, 0.1137, 0.7687], ["O", "1a", 0.9422, 0.7898, 0.5958], ["O", "1a", 0.9648, 0.368, 0.1669]], "relaxed_in": "r²SCAN+U (U = 1.4 eV on Ti and 1 eV on V)", "starting_structure": "a calculated one from the Materials Project"}, "ground_state": {"method": "r²SCAN+U", "program": "our DFT code", "energy_above_hull_meV_per_atom": 10, "magnetic_order": "ferrimagnetic", "kind_of_order_is_decided_in_this_method": false}, "notes_on_the_results": {"notes": ["The remaining notes are on the crystal's structure and ground state.", "The crystal's structure is within 0.1 Å of space group R3.", "The crystal's relaxation began in space group R3 with 36 atoms in the primitive cell, and didn't keep that symmetry.", "The magnetic order is undecided, since the lowest states are too close to rank with confidence.", "The electrons with a U may settle in several states, and this is the lowest that a search found in this cell."]}, "run_times": {"this_property": ["Our DFT code, r²SCAN+U single point with density of states (36 atoms, 4×4×4 k-mesh, 8×8×8 k-mesh for the density of states, spin-polarised): 10 min on 16 vCPUs (AMD EPYC)."]}}